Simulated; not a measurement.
{"property": "formation energy and charge levels of a defect in a 2D semiconductor or insulator", "host": "monolayer ZrSe₂ (1T)", "formula": "ZrSe2", "defect": "Re on a site of Zr", "symbol": "Re_Zr", "series": ["Atoms on a site of Zr, in monolayer ZrSe₂, with what is put in changing", "Monolayers with Re on the site of a cation, with the host changing"], "method": "Plane-wave PAW DFT in our DFT code, on a free-standing monolayer that repeats only in its plane, with no symmetry and no vibrations. r²SCAN+rVV10 made 67 rough relaxations in a cell of 36 sites at one k-point, from different sites, remade bonds, random moves and net spins, and from the lowest neutral shapes among 120 relaxations in the learned potential PET-MAD and in another. r²SCAN+rVV10 relaxed the lowest few at each charge in the main cell of 108 sites at Γ, and HSE06, which has no dispersion here, relaxed the lowest few of those, and each charge's shape at the next. r²SCAN+rVV10 also tried HSE06's lowest. rev-vdW-DF2 relaxed only r²SCAN+rVV10's lowest, or failing that HSE06's. Each of these three functionals has its own lattice, which is held. Forces were brought under 0.025 eV/Å. The charges from −2 to +2 were tried. The screened hybrid is a single point on HSE06's structure. It is r²SCAN with a share of exact exchange that follows the sheet's calculated screening, from 7% at short range to 100% at long range. Spin–orbit coupling is only in the values that name it, which are single points with any moment along the normal. Each listed charge's lowest state in the main cell was tested by our DFT code's search for lower electronic states. A charged cell is corrected to a lone defect by our own form of the dielectric-slab correction (after Komsa and others, Phys. Rev. X 4, 031044), with r²SCAN+rVV10's static polarisabilities and the far atoms' potentials. The large cell has 192 sites.", "lab_check_and_known_error": "This kind missed its lab check for levels, sites and ionisation energies, and passed it for the type of doping. The levels were measured by tunnelling in Mo and W dichalcogenides on substrates, while these sheets are free, and are themselves uncertain by 0.1 to 0.35 eV. With spin–orbit shifts added, HSE06's one-electron levels missed 21 measured depths by 0.30 eV on average (14% of the gap, against a mark of 10%), mostly by being shallower, and ordered 87% of clearly different pairs rightly. Its charge transition levels missed 12 by 0.29 eV (15%), the screened hybrid's by 0.27 (14%), and both ordered only 55% rightly. HSE06 had the measured type of doping in 24 of 26 cases, and the site, shape or spin in 10 of 14, some of them measured on thicker crystals, and two hosts' ionisation energies missed by 3% on average. Before doubtful measurements were set aside those were 25 of 29, 10 of 15 and, for three hosts, 6%. No formation energy was checked against a measurement. In r²SCAN+rVV10, and mostly in Mo and W dichalcogenides, a cell about twice as large moved formation energies and levels by 0.02 eV on average (under 1% of the mean energy or gap), though a shallow carrier's can move by 0.2. In that functional VASP repeated 49 formation energies to 0.02 eV on average (0.7% of their mean size), and 99 levels to under 0.01 eV (0.3% of the gap). In 59 cases from across this kind, a search with three times the starts found an HSE06 state that was over 0.1 eV lower (4% of a typical gap) at 10 of 195 charges, by up to 0.85 eV, though at none in a Mo or W dichalcogenide.", "definitions": "A defect counts as named while its guests stay near their sites and no other atom leaves its own by most of a bond. Other defects of the same atoms, such as swaps, weren't searched in full. Charge transition levels are thermodynamic, between the lowest shapes and spins found at each charge, and include the weakly screened energy of charging a sheet in vacuum. Of the band gaps, only the screened hybrid's and G₀W₀'s have that energy too, so a level just beyond another method's edge (a negative depth) can be inside a free sheet's gap. The screened hybrid's depths can be a few tenths of an eV too large, as its gap is mostly wider than G₀W₀'s and lacks spin–orbit coupling. A substrate or a dielectric would narrow the gap, and make donors and acceptors shallower. A carrier spreads over the cell if its mean weight on the outer half of the atoms is over 60% of that on all. A charge that is only such a carrier isn't counted, and a method that doesn't hold a charge has no value for its levels. A defect that is positive at mid-gap acts as a donor, and one that is negative as an acceptor, while a neutral one may still be a deep trap. There two charges are given where a level lies within 0.1 eV, and a neutral defect's spread carrier counts as given up. The screening length is 2π times the in-plane polarisability. One-electron levels are Kohn–Sham eigenvalues above that method's valence band, aligned by the far atoms with no charge correction. They're among the ten bands on either side of the last filled one, less those that spread over the cell. Without spin or spin–orbit coupling each holds two electrons. HSE06's solid reservoirs have r²SCAN+rVV10's cells, which are scaled to its own minimum unless they hold layers, chains or molecules. In a limit that is rich in one of the host's elements, the monolayer sets the other's, and no further compound is considered. A method in which the monolayer is unstable against its elements has no such limits. Heights count from the bent sheet, and nearest atoms are in Å from the defect's middle, with z along the normal. Moments are Hirshfeld's. A small v is a vacancy.", "notes": ["HSE06 suits metals poorly, so its formation energies that rest on metallic Re are less sure, though the levels don't rest on that. In HSE06, r²SCAN+rVV10 and rev-vdW-DF2 that metal has a cohesion of about 6.8, 8.0 and 8.1 eV an atom.", "At the charge +2, r²SCAN+rVV10 didn't hold a further hole at the defect.", "At the charge +1, HSE06 didn't hold a further hole at the defect.", "In HSE06 the charge -1 is stable over less than 0.15 eV, which is within the method's error.", "In the screened hybrid the charge -2 is stable over less than 0.15 eV, which is within the method's error."], "host_values": {"lattice_constants_Å": {"HSE06": [3.792], "r²SCAN+rVV10": [3.793], "rev-vdW-DF2": [3.777]}, "bonds_in_HSE06_Å": {"Zr–Se": [2.69]}, "band_gap_eV": {"HSE06": 1.21, "screened hybrid": 1.82, "r²SCAN+rVV10": 0.84, "rev-vdW-DF2": 0.46, "r²SCAN+rVV10 with spin–orbit coupling": 0.69, "G₀W₀ from r²SCAN, on HSE06's structure": 1.74}, "valence_band_from_the_vacuum_eV": {"HSE06": -6.18, "screened hybrid": -6.5, "r²SCAN+rVV10": -5.99, "rev-vdW-DF2": -5.76, "r²SCAN+rVV10 with spin–orbit coupling": -5.83}, "static_screening_length_in_r²SCAN+rVV10_Å": 169.1, "carriers_trapped_by_the_perfect_sheet": {"about": "In the same cells and methods, the sheet with no defect was searched for a pair of holes or of electrons that traps itself, from joined atoms and broken bonds, and in HSE06 for a single carrier, from a few distortions. A positive depth means that they are lower trapped than in the band, and a negative one that the state is metastable. No barrier to trapping was calculated, and none of this was checked against a measurement.", "states": [{"carriers": "two holes", "structure_in_HSE06": "Of the host's atoms, these have drawn together: Se–Se from 3.79 to 2.39 Å. Of the host's atoms, these have drawn apart: Se–Zr from 2.69 to 3.69 Å (×2). The sheet bends by 0.3 Å across the cell.", "transition": "(+2/0)", "above_the_valence_band_eV": {"HSE06": -0.48, "screened hybrid": -0.25, "r²SCAN+rVV10": -0.73}}]}, "formation_energy_eV_per_formula_unit": {"HSE06": -4.71, "r²SCAN+rVV10": -4.49, "rev-vdW-DF2": -3.9}}, "formation_energy_when_neutral_eV": {"from hcp Re and hcp Zr": {"HSE06": 4.5, "r²SCAN+rVV10": 4.78, "rev-vdW-DF2": 4.62, "r²SCAN+rVV10 in the large cell": 4.79}, "on the two limits": "They are lower bounds, since a guest's own compounds with the host's elements may form first, which can raise them by several eV.", "Zr-rich, with Re from hcp Re": {"HSE06": 4.5, "r²SCAN+rVV10": 4.78, "rev-vdW-DF2": 4.62}, "Se-rich, with Re from hcp Re": {"HSE06": -0.21, "r²SCAN+rVV10": 0.29, "rev-vdW-DF2": 0.72}}, "charge_with_the_Fermi_level_at_mid_gap": {"HSE06": "0", "screened hybrid": "0", "r²SCAN+rVV10": "0", "rev-vdW-DF2": "0"}, "charges_stable_within_the_gap": {"HSE06": [0, -1], "screened hybrid": [0, -1, -2]}, "charge_transition_levels": [{"transition": "(0/-1)", "from_the_vacuum_eV": {"HSE06": -5.07, "screened hybrid": -5.1, "r²SCAN+rVV10": -5.14, "rev-vdW-DF2": -5.39, "r²SCAN+rVV10 with spin–orbit coupling": -5.14, "r²SCAN+rVV10 in the large cell": -5.12}, "above_the_valence_band_eV": {"HSE06": 1.11, "screened hybrid": 1.4, "r²SCAN+rVV10": 0.85, "rev-vdW-DF2": 0.37, "r²SCAN+rVV10 with spin–orbit coupling": 0.69, "r²SCAN+rVV10 in the large cell": 0.87}, "below_the_conduction_band_eV": {"HSE06": 0.1, "screened hybrid": 0.42, "r²SCAN+rVV10": 0.0, "rev-vdW-DF2": 0.09, "r²SCAN+rVV10 with spin–orbit coupling": -0.01, "r²SCAN+rVV10 in the large cell": -0.03}}, {"transition": "(-1/-2)", "from_the_vacuum_eV": {"HSE06": -4.77, "screened hybrid": -4.81, "r²SCAN+rVV10": -4.81, "rev-vdW-DF2": -5.07, "r²SCAN+rVV10 with spin–orbit coupling": -4.82, "r²SCAN+rVV10 in the large cell": -4.8}, "above_the_valence_band_eV": {"HSE06": 1.41, "screened hybrid": 1.68, "r²SCAN+rVV10": 1.17, "rev-vdW-DF2": 0.7, "r²SCAN+rVV10 with spin–orbit coupling": 1.01, "r²SCAN+rVV10 in the large cell": 1.19}, "below_the_conduction_band_eV": {"HSE06": -0.2, "screened hybrid": 0.14, "r²SCAN+rVV10": -0.33, "rev-vdW-DF2": -0.24, "r²SCAN+rVV10 with spin–orbit coupling": -0.33, "r²SCAN+rVV10 in the large cell": -0.35}}], "agreement_of_the_methods": "HSE06, r²SCAN+rVV10 and rev-vdW-DF2 agree on the sign of the formation energy from the elements, and span 0.28 eV, or 6% of the largest. HSE06, screened hybrid, r²SCAN+rVV10 and rev-vdW-DF2 agree on its charge at mid-gap. From the vacuum, the 4 functionals' (0/-1) levels span 0.32 eV, or 27% of HSE06's gap. From the vacuum, the 4 functionals' (-1/-2) levels span 0.30 eV, or 25% of HSE06's gap.", "states": [{"charge": 0, "method": "HSE06", "net_spin_μB": 3, "structure": "One Re lies on a site of Zr, with 6 Se at 2.58 Å and 6 Zr at 3.75 Å.", "largest_moments_μB": ["Re 2.26", "Se 0.08", "Se 0.08", "Se 0.07", "Se 0.07", "Se 0.07", "Se 0.07"], "Bader_charges_e": ["Re +1.08"], "one_electron_levels_in_the_gap_eV": {"HSE06": [], "r²SCAN+rVV10 with spin–orbit coupling": ["0.61: empty"]}, "nearest_atoms": ["Re 0.00 0.00 -0.01", "Se 0.00 2.08 1.53", "Se -1.80 -1.03 1.54", "Se 0.00 -2.08 -1.54", "Se 1.79 -1.03 1.54", "Se 1.80 1.04 -1.54", "Se -1.80 1.04 -1.55", "Zr 3.74 0.00 0.00", "Zr -1.87 3.24 -0.01", "Zr 1.87 3.25 0.00", "Zr -1.88 -3.24 0.01", "Zr -3.75 0.00 -0.01", "Zr 1.87 -3.25 0.01"]}, {"charge": -1, "method": "HSE06", "net_spin_μB": 2, "structure": "One Re lies on a site of Zr, with 6 Se at 2.58 (×2) and 2.61 (×4) Å and 6 Zr at 3.54 (×2) and 3.73 (×4) Å.", "largest_moments_μB": ["Re 1.65", "Se 0.08", "Se 0.08"], "Bader_charges_e": ["Re +0.90"], "one_electron_levels_in_the_gap_eV": {"HSE06": ["0.47: down, filled, 41% on Re, 34% on Se, 25% on Zr"], "r²SCAN+rVV10 with spin–orbit coupling": ["0.42: filled", "0.65: empty"]}, "charge_correction_eV": 0.41, "nearest_atoms": ["Re 0.00 0.00 0.00", "Se 1.80 -1.04 1.53", "Se -1.81 1.04 -1.53", "Se -0.05 2.06 1.61", "Se -1.81 -0.99 1.61", "Se 0.05 -2.06 -1.61", "Se 1.81 0.98 -1.61", "Zr 1.77 3.06 0.00", "Zr -1.77 -3.07 0.00", "Zr -1.88 3.22 0.03", "Zr 3.73 -0.02 -0.03", "Zr -3.73 0.02 0.03", "Zr 1.88 -3.23 -0.03"], "next_states_found": [{"higher_by_eV": {"HSE06": 0.03}, "net_spin_μB": 2, "structure": "One Re lies on a site of Zr, with 6 Se at 2.59 Å and 6 Zr at 3.68 Å."}]}, {"charge": -2, "method": "HSE06", "net_spin_μB": 1, "structure": "One Re lies 0.40 Å sideways from a site of Zr, with 6 Se at 2.54 (×2), 2.56, 2.67 (×2) and 2.75 Å and 4 Zr at 3.14, 3.16, 3.69 and 3.71 Å.", "largest_moments_μB": ["Re 0.84", "Se 0.05", "Se 0.05"], "Bader_charges_e": ["Re +0.64"], "one_electron_levels_in_the_gap_eV": {"HSE06": ["0.07 (×2): up, filled, 63% on Se, 21% on Re, 16% on Zr", "0.24: down, filled, 37% on Re, 35% on Se, 27% on Zr", "0.31: down, filled, 39% on Re, 36% on Se, 25% on Zr"], "r²SCAN+rVV10 with spin–orbit coupling": ["0.04: filled", "0.15: filled", "0.32: filled", "0.65: empty"]}, "charge_correction_eV": 1.65, "nearest_atoms": ["Re 0.00 0.00 -0.02", "Se 2.01 1.15 -1.50", "Se 2.03 -0.86 1.50", "Se 0.28 2.18 1.50", "Se -1.48 1.25 -1.66", "Se 0.35 -1.92 -1.64", "Se -1.55 -0.91 1.81", "Zr -3.13 0.17 0.05", "Zr -1.41 -2.82 0.05", "Zr 2.15 3.34 -0.04", "Zr 4.00 0.17 -0.03", "Zr 2.17 -3.01 0.00", "Zr -1.51 3.36 0.00"]}], "run_times": ["r²SCAN+rVV10 single point in our DFT code (36 atoms): 15 s on 4 vCPUs (AMD EPYC).", "r²SCAN+rVV10 rough relaxations of the search, up to eight in turn, in our DFT code, 19 runs (36 atoms): 35 to 2,721 s each on 4 vCPUs (AMD EPYC, Intel Xeon).", "relaxations with a learned potential, and not DFT (36 atoms): 9 s on one shared H100.", "relaxations with the learned potential PET-MAD, and not DFT (36 atoms): 78 s on 16 vCPUs (AMD EPYC).", "r²SCAN+rVV10 single point in our DFT code, 5 runs (108 atoms): 42 to 158 s each on 16 vCPUs (AMD EPYC).", "r²SCAN+rVV10 relaxation in our DFT code, 7 runs (108 atoms): 111 to 668 s each on 16 vCPUs (AMD EPYC, Intel Xeon).", "HSE06 single point in our DFT code (108 atoms): 16 s on one H200.", "HSE06 relaxation in our DFT code, 5 runs (108 atoms): 15 to 30 s each on one H200.", "HSE06 relaxation in our DFT code, 4 runs (108 atoms): 1,033 to 1,941 s each on 16 vCPUs (AMD EPYC, Intel Xeon).", "HSE06 relaxation in our DFT code (108 atoms): 25 s on one H100.", "HSE06 search for a lower electronic state in our DFT code, 2 runs (108 atoms): 35 to 47 s each on one H200.", "r²SCAN+rVV10 search for a lower electronic state in our DFT code, 3 runs (108 atoms): 274 to 300 s each on 16 vCPUs (AMD EPYC).", "screened hybrid single point in our DFT code (108 atoms): 32 s on one H200.", "screened hybrid single point with a search for a lower electronic state in our DFT code, 2 runs (108 atoms): 100 to 125 s each on one H200.", "rev-vdW-DF2 single point in our DFT code (108 atoms): 57 s on 16 vCPUs (AMD EPYC).", "rev-vdW-DF2 relaxation with a search for a lower electronic state in our DFT code, 3 runs (108 atoms): 209 to 326 s each on 16 vCPUs (AMD EPYC, Intel Xeon).", "r²SCAN+rVV10 spin–orbit single point in our DFT code (108 atoms): 15 s on one H200.", "r²SCAN+rVV10 spin–orbit single point with a search for a lower electronic state in our DFT code (108 atoms): 35 s on one H200.", "r²SCAN+rVV10 single point in our DFT code (192 atoms): 14 s on one H200.", "r²SCAN+rVV10 relaxation in our DFT code, 2 runs (192 atoms): 24 to 38 s each on one H200.", "r²SCAN+rVV10 spin–orbit single point with a search for a lower electronic state in our DFT code, 2 runs (108 atoms): 42 to 47 s each on one H100.", "HSE06 search for a lower electronic state in our DFT code (108 atoms): 53 s on one H100.", "screened hybrid single point with a search for a lower electronic state in our DFT code (108 atoms): 154 s on one H100.", "r²SCAN+rVV10 relaxation in our DFT code (192 atoms): 37 s on one H100."]}